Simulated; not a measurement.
{"formula": "InSe", "space_group": "P-6m2", "property": "surface energy and band edges", "of": {"face": "(0 0 0 1)", "terminations": ["Se, with In at 1.27 Å beneath it as cut", "Se, with In at 1.27 Å beneath it as cut"]}, "method": {"name": "r²SCAN+rVV10 on a slab, with HSE06 for the band edges that are marked so", "program": "dft", "known_error": "In our tests on ten faces, ionisation energies were on average 0.4 eV off in HSE06 and 0.8 in r²SCAN, and up to 1.1 and 1.7 too low (MgO), and seven faces' affinities 0.3 and 0.4 eV off on average, and up to 0.9 and 1.2; the surface energy is untested."}, "notes": ["Those differ slightly, which adds to the error of any difference between the runs, and can by itself fail a check.", "Layers, chains or molecules can stay where the learned potential left them, with forces under the limit, so the outer atoms' moves are unsure.", "The cut breaks no bond between nearest neighbours.", "The slab's two sides end in the same planes, but their atoms may lie differently, so its energy and stress are their means, and any pair of numbers has one for each.", "The slab is bare and stoichiometric. A learned potential (PET-OMat) chose its cut and starting positions, from which r²SCAN+rVV10 relaxed it, with its middle held. A reconstruction may have been missed."], "caution": "The crystal's structure or ground state is in some doubt; see the notes after the results.", "structure": {"cell": {"a": 4.019, "c": 16.836}, "sites": [["In", "2g", 0, 0, 0.0827], ["In", "2h", "1/3", "2/3", 0.4173], ["Se", "2g", 0, 0, 0.342], ["Se", "2i", "2/3", "1/3", 0.158]], "relaxed_in": "r²SCAN+rVV10", "starting_structure": "a calculated one from the Materials Project", "slab": {"atoms": 16, "thickness_A": 33.7, "surface_cell": {"a": 4.02, "b": 4.02, "gamma": 120.0}}}, "values": {"mean_surface_energy_J_per_m2": 0.13, "cleavage_energy_meV_per_A2": 16.0, "ionisation_energy_eV": [5.5, 5.5], "electron_affinity_eV": [4.7, 4.7], "ionisation_energy_hse06_eV": [5.69, 5.69], "electron_affinity_hse06_eV": [4.54, 4.55], "mean_tensile_surface_stress_averaged_over_directions_N_per_m": 0.1, "outer_atoms_move_out_from_slab_middle_A": [{"Se": 0.0}, {"Se": 0.0}]}, "measured": ["Measured on InSe (layered, R3m): electron affinity 4.45 eV (few layers)."], "ground_state": {"method": "r²SCAN+rVV10", "program": "dft", "energy_above_hull_meV_per_atom": 0, "magnetic_order": "none"}, "notes_on_the_results": {"notes": ["The remaining notes are on the crystal's structure and ground state.", "At its size, the gap in r²SCAN+rVV10 is typically 20 to 40% too narrow, by our tests, and can be under half the real one."]}, "run_times": {"this_property": ["The learned potential PET-OMat, first guess at the structure, which DFT may not use (8 atoms): 9 s on 4 vCPUs (AMD EPYC).", "The learned potential PET-OMat, screening and relaxations of candidate slabs (at most 128 atoms, 14 faces): 6.2 min on 16 vCPUs (Intel Xeon).", "r²SCAN+rVV10 single point, 5 runs: from 6 s (8 atoms, 16 k-points, cell with vacuum) to 22 s (16 atoms, 49 k-points, cell with vacuum) on 4 vCPUs (AMD EPYC), summing to 70 s.", "r²SCAN+rVV10 relaxation in a fixed cell (8 atoms, 36 k-points, cell with vacuum, 4 steps): 11 s on 4 vCPUs (AMD EPYC).", "r²SCAN+rVV10 relaxation in a fixed cell (16 atoms, 36 k-points, cell with vacuum, 2 steps): 9 s on 16 vCPUs (AMD EPYC).", "r²SCAN+rVV10 single point with band energies (16 atoms, 49 k-points, bands at 16 k-points, cell with vacuum): 10 s on 16 vCPUs (AMD EPYC).", "r²SCAN+rVV10 single point with band energies (8 atoms, 98 k-points, bands at 1 k-point): 10 s on 4 vCPUs (AMD EPYC).", "HSE06 single point (8 atoms, 98 k-points): 23 s on 16 vCPUs (AMD EPYC).", "HSE06 single point (8 atoms, 16 k-points, cell with vacuum): 24 s on 16 vCPUs (AMD EPYC).", "Together these used 2.1 vCPU-hours."]}}